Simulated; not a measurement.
{"material": "amorphous SiO₂/largely crystalline HfO₂ with an oxide layer of 75% Pa and 25% Eu", "family": "dipole layers between amorphous silica and largely crystalline hafnia", "design": {"dopant": "Pa", "codopant": "Eu", "share": 25}, "added_cations_1e14_per_cm2": {"Eu": 1.81, "Pa": 5.44}, "method": "Learned potentials made this structure. NEP89 quenched the two films, and PET-MAD relaxed them, and then, with every mass set to 25 u, melted the middle of the stack at 5000 K, held it at 3200 K for 4.5 ps, cooled it to 1400 K in 9 ps and then to 100 K, and relaxed it. r²SCAN in VASP at 420 eV (PAW, Γ point, dipole correction) then relaxed it for up to 12 steps, towards 0.12 eV/Å. Atoms tagged 0 stayed where the potentials put them, and those tagged 2 moved as one body. A threshold shift is the vacuum step of a blank, which is the same stack with a layer of HfO₂, less this stack's. The learned potential is poor for open 4f shells, so it melted Y in place of Eu, and only the DFT relaxation tells the two apart. There Eu is trivalent, with its 4f electrons held in the core, so their levels are left out of the gap. Our DFT code has no PAW file of Eu, Gd or Yb with 4f in the core, so VASP calculated these cells. The undoped ones are our DFT code's.", "check_against_measurements": "This method missed its check: for six elements, differences between mean shifts were 0.32 V off, where 0.25 was allowed and predicting no change gives 0.44. That supports a large change's direction, and not its size. The other quantities are unchecked. No measured shift was compared for Eu. No measured shift was compared for Pa.", "limits": "There is no silicon channel, gate metal or fixed charge, and the layer was put at the interface by hand. The potentials have no explicit long-range electrostatics. PET-MAD's energies favour large dipoles more than r²SCAN's do, so it probably exaggerates differences between layers. The slab's free faces can set its gap. The melt's height is fixed by an assumed volume for each oxide, which the added thickness mostly repeats.", "note": "This is one small glass. Its step scatters from glass to glass by 0.6 to 1.2 V, depending on the layer, so only the mean of many is a prediction. A state's shares are of its weight inside VASP's PAW spheres, and another division would give other shares.", "zero_of_the_shifts": "The blank only adds HfO₂ to HfO₂, which should shift nothing, yet its vacuum step lies 0.26 ± 0.05 V from that of the stack with no layer, for an unknown cause. So the zero of these shifts is unsure by about that much, and those from the blank were mostly more negative than the measured ones.", "threshold_shift_of_all_cells_V": {"mean": -0.34, "standard_error": 0.055, "cells": 128, "mean_from_the_stack_with_no_layer": -0.075}, "r2SCAN": {"vacuum_step_hafnia_less_silica_eV": -0.092, "slab_gap_eV": 3.134, "highest_filled_state_shares": {"O": 0.78, "Si": 0.0, "Hf": 0.04, "Pa": 0.17, "Eu": 0.01}, "lowest_empty_state_shares": {"O": 0.01, "Si": 0.0, "Hf": 0.0, "Pa": 0.99, "Eu": 0.0}, "threshold_shift_V": -1.457, "largest_force_left_eV_per_angstrom": 0.141, "dopants": {"Eu": {"effective_coordination_number": 5.46, "oxygen_bond_angstrom": 2.351, "share_of_its_oxygens_on_Si": 0.6, "share_of_its_oxygens_on_Hf": 0.2}, "Pa": {"effective_coordination_number": 4.93, "oxygen_bond_angstrom": 2.167, "share_of_its_oxygens_on_Si": 0.27, "share_of_its_oxygens_on_Hf": 0.54}}, "Si_O_Si_bridges": 41, "oxygens_on_one_Si": 13, "O_O_bonds": 0}, "structure_from_the_learned_potentials": {"cell_angstrom": [10.5, 10.5, 30.0], "elements": "O O Si O O O O O O O Si O O O Si Si O O Si Si O O Si Si O O Si O Si Si O Si Si Si Si Si O Si Si O Si O Si O O O O O Si O O O O O O Si O O O O O O O Si O O Si O O O O O Hf O O Hf O O O O O Hf Hf Hf O Hf O O O O Hf O O O Hf O O Hf Hf O O O O O O O Hf O O O Hf Hf Hf O O O O O O O O Hf O O O Hf Hf Hf O Hf O Hf O O Hf O O O O Hf Hf Hf O O Pa Pa O O O O O Eu O O O Pa Pa O Pa O O O O O O Pa O O O Eu", "tags": "01011101001011010000100101111100011100000000010100001111011111011111100021121221221111222221221111221121121221112112212122112112122221121122122111111111111111111111111111", "positions_angstrom": [[8.918, 8.432, 8.461], [1.72, 9.774, 13.132], [9.775, 1.052, 7.227], [7.868, 10.1, 10.196], [2.236, 2.198, 14.524], [5.745, 0.619, 11.158], [4.837, 8.443, 8.059], [0.02, 7.39, 15.989], [6.283, 1.078, 8.675], [0.777, 1.049, 6.64], [5.851, 7.882, 12.988], [5.702, 6.305, 5.631], [0.308, 0.092, 10.954], [4.941, 6.542, 10.024], [7.134, 6.383, 6.503], [0.372, 10.45, 12.63], [3.78, 4.45, 5.376], [2.109, 9.531, 5.515], [1.842, 8.138, 6.356], [5.511, 2.351, 8.029], [3.731, 0.756, 12.434], [2.535, 3.349, 7.329], [4.111, 5.93, 6.026], [8.791, 3.478, 10.552], [6.579, 3.515, 7.806], [6.594, 9.535, 19.222], [0.426, 1.466, 10.034], [0.979, 5.764, 11.925], [8.883, 8.099, 12.747], [8.87, 8.947, 9.944], [4.159, 5.885, 7.65], [8.142, 3.76, 7.529], [2.794, 3.078, 8.899], [1.094, 2.794, 13.533], [2.124, 4.798, 11.44], [9.522, 6.329, 16.69], [8.94, 2.442, 6.928], [2.239, 0.499, 6.213], [9.228, 8.556, 6.87], [8.087, 7.658, 6.101], [5.133, 6.892, 8.494], [8.111, 5.044, 6.503], [3.501, 2.99, 6.065], [4.367, 2.756, 9.098], [4.866, 2.257, 6.555], [10.291, 2.795, 10.664], [2.849, 6.98, 5.708], [5.365, 4.055, 11.285], [3.508, 9.333, 8.388], [3.264, 0.193, 7.494], [6.653, 6.576, 8.045], [2.259, 8.384, 7.925], [9.204, 7.938, 11.078], [2.106, 3.385, 12.332], [3.477, 5.593, 11.977], [4.395, 10.206, 11.397], [0.204, 7.961, 6.413], [2.38, 4.334, 9.869], [7.772, 2.189, 10.587], [5.98, 6.382, 12.352], [4.824, 8.83, 12.14], [0.184, 1.489, 13.107], [8.663, 4.085, 9.039], [6.934, 0.935, 10.145], [3.655, 9.799, 9.965], [8.528, 4.475, 11.728], [4.973, 5.603, 11.353], [1.887, 1.81, 9.435], [0.077, 3.964, 14.016], [9.102, 10.183, 6.618], [2.8, 1.732, 5.282], [9.939, 0.973, 8.847], [10.289, 8.049, 24.291], [9.058, 6.717, 18.221], [9.055, 7.989, 20.583], [6.788, 2.802, 24.293], [7.942, 2.712, 20.558], [1.542, 4.095, 24.665], [3.289, 1.326, 22.904], [7.396, 4.414, 18.498], [10.287, 9.301, 22.707], [3.289, 2.8, 24.291], [1.623, 4.314, 17.518], [10.242, 6.334, 19.968], [6.753, 6.672, 19.786], [7.153, 8.456, 20.738], [8.539, 1.656, 24.718], [3.289, 6.577, 22.906], [6.79, 6.576, 22.905], [8.537, 9.345, 24.665], [8.539, 5.464, 23.193], [2.26, 5.244, 15.885], [10.29, 6.579, 22.902], [1.538, 1.654, 24.716], [9.871, 3.003, 20.818], [1.206, 10.282, 15.861], [10.12, 9.643, 18.344], [3.638, 3.88, 20.55], [3.289, 8.05, 24.292], [5.038, 1.654, 24.717], [1.046, 8.036, 19.973], [1.108, 6.192, 18.377], [10.288, 1.328, 22.905], [3.916, 9.674, 16.225], [2.537, 10.035, 18.55], [5.039, 6.904, 24.717], [6.546, 1.1, 19.851], [6.788, 9.3, 22.709], [10.288, 4.051, 22.711], [10.32, 4.157, 19.289], [10.22, 9.842, 20.348], [4.675, 9.227, 18.164], [6.79, 8.049, 24.292], [1.593, 5.604, 21.026], [4.812, 0.743, 18.661], [5.035, 4.095, 24.666], [8.535, 4.096, 24.667], [5.772, 7.853, 17.182], [6.789, 1.327, 22.905], [4.135, 8.337, 19.918], [8.541, 6.904, 24.718], [5.039, 0.214, 23.192], [3.155, 7.564, 17.677], [1.5, 10.483, 21.134], [3.288, 4.05, 22.707], [3.224, 0.488, 20.207], [6.831, 4.557, 20.469], [1.538, 0.215, 23.19], [5.002, 5.34, 21.13], [5.038, 5.465, 23.193], [5.038, 9.344, 24.666], [8.537, 0.215, 23.192], [6.788, 4.049, 22.709], [8.721, 5.229, 21.089], [2.736, 6.896, 19.683], [1.537, 9.345, 24.663], [2.538, 2.316, 20.18], [7.388, 1.641, 18.05], [3.289, 9.299, 22.708], [10.289, 2.8, 24.293], [6.944, 6.373, 17.758], [1.538, 5.465, 23.193], [1.538, 6.904, 24.717], [4.937, 1.588, 14.94], [4.062, 6.574, 15.774], [4.924, 2.817, 13.066], [5.063, 0.376, 21.139], [3.185, 4.953, 18.956], [10.148, 4.834, 16.623], [9.663, 9.479, 13.082], [4.776, 4.277, 14.647], [0.953, 6.206, 14.088], [6.855, 2.924, 13.334], [5.416, 3.01, 20.073], [5.36, 5.274, 17.04], [2.971, 0.142, 14.715], [8.981, 2.927, 17.578], [0.427, 2.576, 17.204], [1.214, 8.836, 17.348], [2.626, 7.557, 14.731], [10.168, 1.377, 19.864], [5.388, 7.675, 14.489], [9.307, 6.756, 13.484], [8.048, 6.19, 16.001], [7.496, 3.327, 15.925], [5.381, 3.073, 16.544], [3.514, 3.091, 17.114], [8.257, 10.424, 21.019], [7.332, 8.511, 12.87], [8.357, 4.534, 13.836]]}, "structure_after_r2SCAN": {"cell_angstrom": [10.5, 10.5, 30.0], "elements": "O O Si O O O O O O O Si O O O Si Si O O Si Si O O Si Si O O Si O Si Si O Si Si Si Si Si O Si Si O Si O Si O O O O O Si O O O O O O Si O O O O O O O Si O O Si O O O O O Hf O O Hf O O O O O Hf Hf Hf O Hf O O O O Hf O O O Hf O O Hf Hf O O O O O O O Hf O O O Hf Hf Hf O O O O O O O O Hf O O O Hf Hf Hf O Hf O Hf O O Hf O O O O Hf Hf Hf O O Pa Pa O O O O O Eu O O O Pa Pa O Pa O O O O O O Pa O O O Eu", "tags": "01011101001011010000100101111100011100000000010100001111011111011111100021121221221111222221221111221121121221112112212122112112122221121122122111111111111111111111111111", "positions_angstrom": [[8.918, 8.432, 8.461], [1.62, 9.758, 13.121], [9.775, 1.052, 7.227], [7.774, 10.051, 10.189], [2.238, 2.085, 14.44], [5.691, 0.652, 11.155], [4.837, 8.443, 8.059], [-0.138, 7.437, 15.943], [6.283, 1.078, 8.675], [0.777, 1.049, 6.64], [5.815, 7.84, 12.938], [5.702, 6.305, 5.631], [0.343, 0.146, 10.965], [4.968, 6.479, 10.016], [7.134, 6.383, 6.503], [0.302, 10.488, 12.615], [3.78, 4.45, 5.376], [2.109, 9.531, 5.515], [1.842, 8.138, 6.356], [5.511, 2.351, 8.029], [3.72, 0.612, 12.502], [2.535, 3.349, 7.329], [4.111, 5.93, 6.026], [8.786, 3.474, 10.554], [6.579, 3.515, 7.806], [6.407, 9.585, 19.147], [0.427, 1.483, 10.024], [0.967, 5.776, 11.847], [8.818, 8.124, 12.757], [8.744, 8.877, 9.943], [4.159, 5.885, 7.65], [8.142, 3.76, 7.529], [2.794, 3.078, 8.899], [1.09, 2.778, 13.516], [2.121, 4.795, 11.417], [9.368, 6.345, 16.593], [8.94, 2.442, 6.928], [2.239, 0.499, 6.213], [9.228, 8.556, 6.87], [8.087, 7.658, 6.101], [5.133, 6.892, 8.494], [8.111, 5.044, 6.503], [3.501, 2.99, 6.065], [4.367, 2.756, 9.098], [4.866, 2.257, 6.555], [10.302, 2.826, 10.639], [2.849, 6.98, 5.708], [5.326, 3.986, 11.343], [3.508, 9.333, 8.388], [3.264, 0.193, 7.494], [6.653, 6.576, 8.045], [2.259, 8.384, 7.925], [9.1, 7.897, 11.091], [2.096, 3.376, 12.304], [3.47, 5.593, 11.968], [4.386, 10.165, 11.376], [0.204, 7.961, 6.413], [2.387, 4.342, 9.849], [7.805, 2.15, 10.568], [6.0, 6.337, 12.342], [4.843, 8.745, 11.993], [0.106, 1.516, 13.117], [8.663, 4.085, 9.039], [6.907, 0.933, 10.158], [3.631, 9.81, 9.95], [8.484, 4.445, 11.74], [4.977, 5.543, 11.358], [1.894, 1.813, 9.427], [0.118, 3.974, 14.002], [9.102, 10.183, 6.618], [2.8, 1.732, 5.282], [9.939, 0.973, 8.847], [10.067, 8.144, 24.145], [8.897, 6.755, 18.118], [8.861, 8.06, 20.463], [6.567, 2.896, 24.148], [7.738, 2.779, 20.489], [1.32, 4.19, 24.519], [3.067, 1.421, 22.758], [7.247, 4.448, 18.42], [10.065, 9.396, 22.562], [3.067, 2.895, 24.145], [1.529, 4.372, 17.421], [10.052, 6.39, 19.865], [6.591, 6.709, 19.679], [6.954, 8.481, 20.638], [8.317, 1.751, 24.572], [3.067, 6.672, 22.76], [6.568, 6.671, 22.759], [8.315, 9.44, 24.52], [8.317, 5.559, 23.047], [2.22, 5.338, 15.831], [10.068, 6.674, 22.756], [1.316, 1.749, 24.57], [9.653, 3.061, 20.754], [1.207, 10.217, 15.856], [9.937, 9.682, 18.259], [3.479, 3.902, 20.441], [3.067, 8.145, 24.147], [4.816, 1.749, 24.571], [0.87, 8.116, 19.824], [0.944, 6.254, 18.298], [10.066, 1.422, 22.759], [3.925, 9.621, 16.225], [2.412, 10.011, 18.501], [4.818, 6.999, 24.572], [6.366, 1.167, 19.78], [6.566, 9.395, 22.563], [10.066, 4.146, 22.565], [10.104, 4.211, 19.23], [9.99, 9.924, 20.233], [4.528, 9.256, 18.17], [6.568, 8.144, 24.146], [1.331, 5.708, 20.929], [4.628, 0.783, 18.582], [4.813, 4.19, 24.52], [8.313, 4.191, 24.522], [5.59, 7.813, 17.165], [6.567, 1.422, 22.76], [4.011, 8.326, 19.922], [8.319, 6.999, 24.572], [4.817, 0.309, 23.047], [3.002, 7.604, 17.694], [1.253, 10.602, 20.994], [3.067, 4.145, 22.562], [3.003, 0.552, 20.101], [6.638, 4.617, 20.361], [1.316, 0.309, 23.044], [4.79, 5.405, 20.994], [4.817, 5.559, 23.047], [4.816, 9.439, 24.52], [8.315, 0.31, 23.046], [6.566, 4.144, 22.564], [8.517, 5.3, 20.968], [2.566, 6.944, 19.67], [1.315, 9.44, 24.518], [2.348, 2.382, 20.034], [7.099, 1.758, 17.985], [3.067, 9.394, 22.562], [10.067, 2.895, 24.148], [6.818, 6.346, 17.68], [1.316, 5.56, 23.047], [1.316, 6.999, 24.572], [4.844, 1.552, 15.013], [3.97, 6.75, 15.854], [4.89, 2.714, 13.129], [4.837, 0.489, 21.021], [2.974, 5.022, 18.919], [10.019, 4.864, 16.542], [9.563, 9.535, 13.023], [4.822, 4.136, 14.658], [0.922, 6.274, 14.038], [6.831, 2.78, 13.334], [5.244, 3.079, 19.928], [5.239, 5.284, 16.947], [2.92, -0.009, 14.702], [8.905, 2.908, 17.57], [0.366, 2.66, 17.15], [1.028, 8.787, 17.357], [2.519, 7.778, 14.83], [9.884, 1.482, 19.681], [5.232, 7.692, 14.402], [9.266, 6.793, 13.487], [7.897, 6.194, 15.9], [7.549, 3.304, 15.943], [5.3, 3.027, 16.606], [3.394, 3.18, 17.104], [8.049, 10.5, 20.895], [7.269, 8.524, 12.907], [8.28, 4.462, 13.914]]}, "run_times": ["melt and quench of 2 cells with the learned potential PET-MAD, 64 runs (170 atoms): 2,748 to 5,863 s each on 4 vCPUs (AMD EPYC, Intel Xeon).", "r²SCAN relaxation in VASP, 128 runs (170 atoms): 1,240 to 6,112 s each on 16 vCPUs (AMD EPYC, Intel Xeon).", "HSE06 single point in VASP, 4 runs (170 atoms): 1,778 to 3,280 s each on 16 vCPUs (AMD EPYC)."]}